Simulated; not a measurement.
{"formula": "Y2AuTe", "space_group": "Cmcm", "property": "electric field gradients and quadrupole couplings", "method": {"name": "r²SCAN+rVV10", "program": "dft", "known_error": "These runs use's own PAW data, which differ from the ground state's."}, "notes": ["The gradients are for atoms at rest. Vzz is the tensor's principal value of largest size. A coupling is the size of eQVzz/h, for the isotope's tabulated quadrupole moment Q (Stone, IAEA, INDC(NDS)-0833, 2021). A site's number counts its element's sites in the structure's order.", "Spin–orbit coupling is left out, which can move the gradients at and beside Au and Te. In our tests it moved some heavy elements' by next to nothing, and Bi's in Bi₂Se₃ by over half."], "caution": "Some of these results are doubtful; see the notes after them.", "structure": {"cell": {"a": 4.046, "b": 23.439, "c": 4.452}, "sites": [["Y", "4c", 0, 0.0598, 0.25], ["Y", "4c", 0, 0.3324, 0.25], ["Au", "4c", 0, 0.457, 0.25], ["Te", "4c", 0, 0.1944, 0.25]], "relaxed_in": "r²SCAN+rVV10", "starting_structure": "a calculated one from the Alexandria database"}, "values": {"sites": {"Y1": {"Vzz_1e21_V_per_m2": 5.43, "asymmetry": 0.03}, "Y2": {"Vzz_1e21_V_per_m2": -2.65, "asymmetry": 0.06}, "Au": {"Vzz_1e21_V_per_m2": 16.3, "asymmetry": 0.57, "Vzz_axis": "along a", "isotope": "197Au", "quadrupole_coupling_size_MHz": 215, "highest_NQR_line_MHz": 113}, "Te": {"Vzz_1e21_V_per_m2": -4.42, "asymmetry": 0.47}}}, "ground_state": {"method": "r²SCAN+rVV10", "program": "dft", "energy_above_hull_meV_per_atom": 25, "magnetic_order": "none"}, "notes_on_the_results": {"notes": ["By Löwdin's projections in the DFT code, Au's d orbitals hold 9.54 electrons, and dxy + dx²−y² − (dxz + dyz)/2 − dz² is −0.01, with z along the axis of Vzz. These counts move charge from anions to cations, so they compare only between sites with like neighbours, and to about 0.03 electron. A positive imbalance makes Vzz more positive, but uneven p orbitals, which aren't counted, often outweigh it.", "The gradient at Au is less sure than the known error says. Those of linear gold(I) were 11 to 38% too small, and those of square-planar gold(III) up to 1.9 mm/s off, most of all where the measured one is near zero.", "At Y1, Y2 and Te, a coarser mesh of k-points may change the gradient by up to a quarter, or by 0.04 × 10²¹ V/m² where it is small."]}, "run_times": {"this_property": ["r²SCAN+rVV10 single point with electric field gradients (8 atoms, 1,920 k-points): 3.7 min on 4 vCPUs (Intel Xeon).", "r²SCAN+rVV10 single point with electric field gradients on a coarser k-mesh as a check (8 atoms, 1,120 k-points): 2.1 min on 4 vCPUs (Intel Xeon).", "r²SCAN+rVV10 single point (8 atoms, 480 k-points): 14 s on 16 vCPUs (AMD EPYC).", "Together these used 27 vCPU-minutes."]}}